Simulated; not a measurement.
{"series": "Si2H6* → SiH3SiH2* + H* on C54-TiSi₂(111)", "what_changes": "the layer that covers the face", "about": "These values are gathered from the members' own records, and the series may have further members that aren't given here. A pair of members is compared in the methods that have both. The methods disagree on it if two put it in opposite orders, each by more than any stated margin, and it's otherwise too close to tell if one is within that margin. Signs are counted likewise. A percentage is null where the mean size is within the margin. Agreement between methods doesn't show that they're right.", "quantities": [{"quantity": "the top above the free molecule, in eV", "methods_and_checks": ["Plane-wave PAW DFT. rev-vdW-DF2 made the structures and vibrations, from starts that learned potentials proposed, and r²SCAN+rVV10, optB88-vdW and RPBE are single points on those structures. optB88-vdW is close kin to rev-vdW-DF2, so their agreement shows little. RPBE has no dispersion, so it binds large fragments too weakly, to the slab and to each other. A star marks what is adsorbed. Energies are electronic, with no zero-point energy unless they say so. PET-MAD ran with D3 dispersion. A covered cell keeps its whole layer, and no barrier to getting through that is counted. Against 15 barriers of small molecules on Ru, Rh, Ir and NiAl, derived from measurements (three are those of functionals that match molecular beams, one of them RPBE), the mean absolute error was 0.41 eV (46% of the mean size) in rev-vdW-DF2, 0.50 (55%) in r²SCAN+rVV10, 0.35 (39%) in optB88-vdW and 0.16 (18%) in RPBE. On average rev-vdW-DF2 put the 7 from the gas 0.56 eV (77%) too low, the 5 splittings on the surface 0.29 eV (31%) too low and the 3 recombinations 0.28 eV (22%) too high. In rev-vdW-DF2, 29 differences between them of over 0.2 eV (0.87 on average) were 58% off, and 86% had the right sign. So rev-vdW-DF2 missed our pass mark (0.2 eV and 25%, with differences under 50% off and 85% right in sign). RPBE met it. Trends between faces are barely tested. No measured case had a halogen, a precursor or a large ligand, or was on Mo or a silicide. That check is of clean faces. Among spectators only two values were checked, water's binding among O on Ru and CO's barrier to burning among O on Rh (with 0.44 of a layer, against the measured 0.5), and the mean absolute error was 0.18 eV (20% of the mean size) in rev-vdW-DF2, 0.33 (37%) in r²SCAN+rVV10, 0.18 (21%) in optB88-vdW and 0.27 (30%) in RPBE. These are too few for a pass."], "members": [{"member": "none", "rev-vdW-DF2": -0.53, "r²SCAN+rVV10": -0.56, "optB88-vdW": -0.48, "RPBE": 0.22}, {"member": "C6H6*, 3 in the cell, or 1.7 a nm² (C6H6 is benzene, C6H6)", "note": "The Si–H distance is already 1.91 Å in the minimum before this saddle, which is past what counts as a bond. Its own record lists doubts.", "rev-vdW-DF2": -0.59, "r²SCAN+rVV10": -0.58, "optB88-vdW": -0.6, "RPBE": 0.17}, {"member": "N(CH3)2*, 5 in the cell, or 3.7 a nm²", "note": "On the lowest proposed path DFT found no saddle, and its start relaxed straight to the products. Its own record lists doubts. ", "r²SCAN+rVV10": 0.52, "optB88-vdW": 0.64, "RPBE": 2.0}, {"member": "(Cp)*, 7 in the cell, or 3.9 a nm² (Cp is cyclopentadienyl, C5H5)", "note": "Its own record lists doubts. ", "rev-vdW-DF2": 0.39, "r²SCAN+rVV10": 0.39, "optB88-vdW": 0.45, "RPBE": 1.58}, {"member": "CH3CH(CH3)O*, 6 in the cell, or 4.4 a nm²", "note": "On the lowest proposed path DFT found no saddle, and its start relaxed straight to the products. Its own record lists doubts. ", "r²SCAN+rVV10": 0.6, "optB88-vdW": 0.96, "RPBE": 1.96}, {"member": "I*, 8 in the cell, or 5.9 a nm²", "note": "Its own record lists doubts. ", "rev-vdW-DF2": 0.24, "r²SCAN+rVV10": 0.31, "optB88-vdW": 0.25, "RPBE": 1.47}, {"member": "Br*, 12 in the cell, or 8.8 a nm²", "note": "Its own record lists doubts. ", "r²SCAN+rVV10": 1.35, "optB88-vdW": 1.16, "RPBE": 2.3}, {"member": "Si*, 12 in the cell, or 8.8 a nm²", "note": "Its own record lists doubts.", "rev-vdW-DF2": 0.45, "r²SCAN+rVV10": 0.48, "optB88-vdW": 0.45, "RPBE": 1.17}, {"member": "Cl*, 14 in the cell, or 10.3 a nm²", "note": "Its own record lists doubts. ", "r²SCAN+rVV10": 1.35, "optB88-vdW": 1.24, "RPBE": 2.57}, {"member": "F*, 21 in the cell, or 15.4 a nm²", "note": "Its own record lists doubts. ", "r²SCAN+rVV10": 1.18, "optB88-vdW": 1.19, "RPBE": 2.44}]}]}